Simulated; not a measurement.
{"material": "YZn₃ on AlSb(110)", "family": "metallic compounds on III–V and II–VI semiconductors", "design": {"semiconductor": "AlSb", "face": "(110)", "contact": "YZn3"}, "name": "YZn₃ on AlSb(110)", "semiconductor": "AlSb", "semiconductor_face": "(110)", "contact": "YZn3", "contact_structure": "relaxed from COD 2106397", "contact_space_group": "Pnma", "spin": "none, so any magnetic order is left out", "terminating_element": null, "segregated_element": null, "method": "Periodic cells of alternating semiconductor and contact, each with two interfaces and its own orientation of the contact, which takes the strain. The learned potential PET-MAD chose each cell's endings and arrangement. Our DFT code then relaxed all but the semiconductor's middle in r²SCAN (PAW, 480 eV). A barrier joins r²SCAN's Fermi level to the bulk's HSE06 band edges through the electrostatic potential in that middle, with spin–orbit coupling in the valence edge. It and the interface energy are means of the cell's two interfaces. The interface energy is against the bulk semiconductor and the strained contact, whose strain energy is the learned potential's, at the chemical potentials given, and against the pure element for any added atoms. A relaxation has settled once its forces are under 0.12 eV/Å and the next step promises under 0.03 eV, or once they are under 0.35 eV/Å and two steps have gained under 0.03 eV.", "check_against_measurements": {"summary": "This method failed its comparison with measurements on such contacts. Against 47 published barriers of cleanly laid contacts on III–V crystals, nearly all pure metals and two on an antimony-covered face, it was 0.30 eV off (root mean square), and 0.19 eV too low on average. The difference between two contacts on one crystal was 0.22 eV off, which is worse than the 0.17 eV of predicting none, though the difference between two semiconductors under one metal did beat that. These compounds, the ordered alloys and interface energies are unchecked. So these values are this method's, and aren't known to be a real contact's.", "properties": {}}, "notes": ["every interface is clean and at 0 K; the search lets the outer 3 to 4 Å of each crystal mix, which for a reactive metal can take up most or all of the contact, as that may be only 11 Å thick", "the search is short and can miss the lowest arrangement, and the barriers have no image lowering or band bending", "the k-mesh is shifted to leave out the zone's centre, so states at a band's very edge aren't sampled; a negative barrier means that the Fermi level lies in the band, and its size is rough", "VASP supplied the band edges' small steps from the k-mesh to the true extrema, and the spin–orbit shift"], "caution": "Some of these results are doubtful; see the notes after them.", "electron_barrier_eV": 0.95, "hole_barrier_eV": 0.63, "hse06_band_gap_eV": 1.57, "interface_energy_J_per_m2": 0.35, "values_are": "means over the cells", "cells_without_a_result": 0, "barrier_standard_error_eV": 0.11, "barrier_standard_error_is": "from these cells' scatter", "chemical_potentials_against_the_elements_eV": {"Al": -0.27, "Sb": -0.27, "Y": -0.83, "Zn": -0.28}, "cells": [{"contact_face": "(001)", "contact_strains_percent": [0.5, -6.9], "area_angstrom2": 54.0, "formula": "Al22Sb24Y16Zn42", "electron_barrier_eV": 1.05, "hole_barrier_eV": 0.52, "interface_energy_J_per_m2": 0.21, "rough_electron_barriers_at_the_semiconductors_upper_and_lower_faces_from_the_field_in_its_middle_eV": [0.9, 1.21], "k_mesh": [4, 4, 1], "largest_force_eV_per_angstrom": 0.034, "relaxation_settled": true, "thickest_mixed_layer_angstrom": 0.0, "contact_atoms": 58, "contact_atoms_over_3.6_angstrom_from_the_semiconductors": 44, "structure_from_the_learned_potential": {"lattice_angstrom": [[4.37, 6.18, 0.0], [-4.37, 6.18, 0.0], [2.159, 2.942, 43.855]], "species": ["Zn", "Zn", "Zn", "Zn", "Zn", "Zn", "Y", "Y", "Y", "Y", "Zn", "Zn", "Zn", "Zn", "Al", "Al", "Sb", "Sb", "Sb", "Sb", "Al", "Al", "Al", "Al", "Sb", "Sb", "Al", "Al", "Sb", "Sb", "Al", "Al", "Sb", "Sb", "Al", "Al", "Sb", "Sb", "Al", "Al", "Sb", "Sb", "Al", "Al", "Sb", "Sb", "Al", "Al", "Sb", "Sb", "Sb", "Sb", "Al", "Al", "Al", "Al", "Sb", "Sb", "Sb", "Sb", "Y", "Y", "Zn", "Zn", "Zn", "Zn", "Zn", "Zn", "Y", "Y", "Zn", "Zn", "Zn", "Zn", "Zn", "Zn", "Zn", "Zn", "Y", "Y", "Y", "Y", "Zn", "Zn", "Zn", "Zn", "Zn", "Zn", "Zn", "Zn", "Zn", "Zn", "Zn", "Zn", "Y", "Y", "Y", "Y", "Zn", "Zn", "Zn", "Zn", "Zn", "Zn"], "cartesian_positions_angstrom": [[0.02, 1.825, -16.913], [0.02, 8.005, -16.913], [-2.165, 6.79, -16.137], [2.205, 6.79, -16.137], [2.206, 9.208, -16.092], [-2.164, 9.208, -16.092], [0.022, 11.082, -15.7], [0.022, 4.902, -15.7], [0.021, 8.005, -13.948], [0.021, 1.824, -13.948], [-2.167, 6.023, -13.742], [2.203, 6.023, -13.742], [2.204, 3.677, -13.607], [-2.166, 3.677, -13.607], [0.018, 4.964, -12.656], [0.018, 11.144, -12.656], [2.204, 7.855, -11.845], [-2.166, 7.854, -11.846], [0.002, 4.633, -9.923], [0.002, 10.813, -9.922], [-2.186, 3.126, -9.645], [2.184, 3.126, -9.646], [0.004, 6.156, -7.696], [0.005, 12.336, -7.696], [2.191, 7.671, -7.579], [-2.179, 7.672, -7.579], [-2.185, 9.27, -5.463], [-2.185, 3.09, -5.463], [0.0, 10.816, -5.463], [0.0, 4.635, -5.463], [0.0, 0.0, -3.278], [0.0, 6.18, -3.278], [-2.185, 7.725, -3.278], [2.185, 7.725, -3.278], [-2.185, 9.27, -1.092], [-2.185, 3.09, -1.092], [0.0, 10.816, -1.092], [0.0, 4.635, -1.092], [0.0, 0.0, 1.092], [0.0, 6.18, 1.092], [-2.185, 7.725, 1.092], [2.185, 7.725, 1.092], [2.185, 3.09, 3.278], [-2.185, 3.09, 3.278], [0.0, 10.816, 3.278], [0.0, 4.635, 3.278], [0.0, 0.0, 5.463], [0.0, 6.18, 5.463], [-2.185, 7.725, 5.463], [2.185, 7.725, 5.463], [-0.001, 4.559, 7.56], [-0.001, 10.74, 7.56], [2.183, 9.209, 7.727], [-2.187, 9.209, 7.727], [-0.004, 0.034, 9.599], [-0.004, 6.215, 9.599], [2.182, 7.771, 10.021], [-2.188, 7.772, 10.021], [-0.004, 10.722, 11.654], [-0.004, 4.542, 11.654], [-0.009, 1.566, 12.522], [-0.009, 7.746, 12.522], [2.18, 4.811, 13.041], [-2.19, 4.811, 13.042], [2.178, 6.671, 14.791], [-2.193, 9.063, 14.8], [-2.192, 6.671, 14.792], [2.177, 9.064, 14.801], [-0.005, 10.951, 14.879], [-0.005, 4.771, 14.879], [-0.008, 1.679, 15.622], [-0.008, 7.859, 15.622], [2.179, 4.764, 16.864], [-2.191, 4.764, 16.864], [-0.006, 9.715, 17.613], [-0.006, 3.535, 17.613], [-0.005, 12.158, 17.629], [-0.006, 5.977, 17.629], [2.181, 7.847, 17.763], [-2.189, 7.847, 17.763], [2.18, 4.759, 19.832], [-2.19, 4.759, 19.832], [-0.008, 2.875, 20.038], [-0.008, 9.055, 20.038], [-0.009, 0.462, 20.05], [-0.009, 6.642, 20.05], [2.176, 7.853, 20.827], [-2.194, 7.853, 20.827], [-0.006, 10.938, 21.89], [-0.006, 4.758, 21.89], [2.179, 3.548, 22.698], [-2.192, 3.548, 22.698], [2.179, 5.973, 22.697], [-2.191, 5.973, 22.697], [-0.005, 1.672, 22.925], [-0.005, 7.852, 22.925], [-0.005, 10.944, 24.876], [-0.005, 4.763, 24.876], [2.176, 9.058, 25.16], [-2.194, 9.058, 25.16], [2.176, 6.644, 25.16], [-2.194, 6.644, 25.16], [-0.009, 1.661, 25.954], [-0.009, 7.842, 25.954]]}, "structure_relaxed_in_r2scan": {"lattice_angstrom": [[4.37, 6.18, 0.0], [-4.37, 6.18, 0.0], [2.159, 2.954, 43.929]], "species": ["Zn", "Zn", "Zn", "Zn", "Zn", "Zn", "Y", "Y", "Y", "Y", "Zn", "Zn", "Zn", "Zn", "Al", "Al", "Sb", "Sb", "Sb", "Sb", "Al", "Al", "Al", "Al", "Sb", "Sb", "Al", "Al", "Sb", "Sb", "Al", "Al", "Sb", "Sb", "Al", "Al", "Sb", "Sb", "Al", "Al", "Sb", "Sb", "Al", "Al", "Sb", "Sb", "Al", "Al", "Sb", "Sb", "Sb", "Sb", "Al", "Al", "Al", "Al", "Sb", "Sb", "Sb", "Sb", "Y", "Y", "Zn", "Zn", "Zn", "Zn", "Zn", "Zn", "Y", "Y", "Zn", "Zn", "Zn", "Zn", "Zn", "Zn", "Zn", "Zn", "Y", "Y", "Y", "Y", "Zn", "Zn", "Zn", "Zn", "Zn", "Zn", "Zn", "Zn", "Zn", "Zn", "Zn", "Zn", "Y", "Y", "Y", "Y", "Zn", "Zn", "Zn", "Zn", "Zn", "Zn"], "cartesian_positions_angstrom": [[0.02, 1.82, -16.937], [0.02, 8.0, -16.937], [-2.165, 6.774, -16.118], [2.205, 6.774, -16.118], [2.205, 9.192, -16.078], [-2.165, 9.192, -16.078], [0.02, 11.066, -15.711], [0.02, 4.886, -15.711], [0.021, 7.981, -13.939], [0.021, 1.8, -13.939], [-2.166, 6.034, -13.719], [2.204, 6.034, -13.719], [2.205, 3.672, -13.647], [-2.165, 3.672, -13.647], [0.019, 4.926, -12.656], [0.019, 11.106, -12.656], [2.21, 7.889, -11.839], [-2.16, 7.889, -11.839], [0.003, 4.641, -9.912], [0.003, 10.821, -9.912], [-2.183, 3.132, -9.63], [2.187, 3.132, -9.63], [0.004, 6.164, -7.692], [0.004, 12.344, -7.692], [2.189, 7.68, -7.569], [-2.181, 7.68, -7.569], [-2.185, 9.27, -5.463], [-2.185, 3.09, -5.463], [0.0, 10.816, -5.463], [0.0, 4.635, -5.463], [0.0, 0.0, -3.278], [0.0, 6.18, -3.278], [-2.185, 7.725, -3.278], [2.185, 7.725, -3.278], [-2.185, 9.27, -1.092], [-2.185, 3.09, -1.092], [0.0, 10.816, -1.092], [0.0, 4.635, -1.092], [0.0, 0.0, 1.092], [0.0, 6.18, 1.092], [-2.185, 7.725, 1.092], [2.185, 7.725, 1.092], [2.185, 3.09, 3.278], [-2.185, 3.09, 3.278], [0.0, 10.816, 3.278], [0.0, 4.635, 3.278], [0.0, 0.0, 5.463], [0.0, 6.18, 5.463], [-2.185, 7.725, 5.463], [2.185, 7.725, 5.463], [-0.001, 4.569, 7.563], [-0.001, 10.749, 7.563], [2.184, 9.214, 7.726], [-2.186, 9.214, 7.726], [-0.003, 0.028, 9.61], [-0.003, 6.209, 9.61], [2.182, 7.77, 10.005], [-2.188, 7.77, 10.005], [-0.005, 10.682, 11.631], [-0.005, 4.502, 11.631], [-0.005, 1.542, 12.541], [-0.005, 7.722, 12.541], [2.18, 4.867, 12.99], [-2.19, 4.867, 12.99], [2.18, 6.666, 14.786], [-2.19, 9.082, 14.764], [-2.19, 6.666, 14.786], [2.18, 9.082, 14.764], [-0.005, 10.95, 14.87], [-0.005, 4.77, 14.87], [-0.005, 1.68, 15.604], [-0.005, 7.86, 15.604], [2.18, 4.765, 16.857], [-2.19, 4.765, 16.857], [-0.005, 9.71, 17.592], [-0.005, 3.53, 17.592], [-0.005, 12.162, 17.613], [-0.005, 5.982, 17.613], [2.18, 7.85, 17.771], [-2.19, 7.85, 17.771], [2.179, 4.762, 19.829], [-2.191, 4.762, 19.83], [-0.006, 2.88, 20.017], [-0.006, 9.061, 20.017], [-0.006, 0.456, 20.033], [-0.006, 6.637, 20.033], [2.179, 7.857, 20.81], [-2.191, 7.857, 20.81], [-0.006, 10.935, 21.908], [-0.006, 4.755, 21.907], [2.179, 3.547, 22.718], [-2.191, 3.547, 22.718], [2.179, 5.979, 22.708], [-2.191, 5.979, 22.708], [-0.006, 1.672, 22.913], [-0.006, 7.852, 22.913], [-0.007, 10.944, 24.906], [-0.007, 4.763, 24.906], [2.178, 9.059, 25.174], [-2.192, 9.059, 25.174], [2.178, 6.652, 25.156], [-2.192, 6.652, 25.156], [-0.007, 1.656, 25.994], [-0.007, 7.836, 25.994]]}}, {"contact_face": "(001)", "contact_strains_percent": [0.5, -6.9], "area_angstrom2": 81.0, "formula": "Al36Sb36Y21Zn47", "electron_barrier_eV": 0.84, "hole_barrier_eV": 0.73, "interface_energy_J_per_m2": 0.49, "rough_electron_barriers_at_the_semiconductors_upper_and_lower_faces_from_the_field_in_its_middle_eV": [0.98, 0.69], "k_mesh": [4, 4, 1], "largest_force_eV_per_angstrom": 0.111, "relaxation_settled": true, "thickest_mixed_layer_angstrom": 3.2, "contact_atoms": 68, "contact_atoms_over_3.6_angstrom_from_the_semiconductors": 39, "structure_from_the_learned_potential": {"lattice_angstrom": [[4.37, 6.18, 0.0], [-8.74, 6.18, 0.0], [-0.11, 4.391, 41.372]], "species": ["Zn", "Zn", "Zn", "Zn", "Zn", "Zn", "Zn", "Y", "Y", "Zn", "Y", "Zn", "Zn", "Zn", "Y", "Zn", "Zn", "Y", "Zn", "Al", "Sb", "Al", "Sb", "Y", "Sb", "Al", "Y", "Al", "Sb", "Sb", "Sb", "Al", "Al", "Al", "Sb", "Sb", "Al", "Al", "Sb", "Al", "Al", "Al", "Sb", "Sb", "Sb", "Al", "Al", "Al", "Sb", "Sb", "Sb", "Al", "Al", "Al", "Sb", "Sb", "Sb", "Al", "Al", "Al", "Sb", "Sb", "Sb", "Al", "Al", "Al", "Sb", "Sb", "Sb", "Al", "Al", "Al", "Sb", "Sb", "Sb", "Sb", "Sb", "Al", "Al", "Al", "Sb", "Al", "Al", "Sb", "Sb", "Al", "Sb", "Y", "Y", "Sb", "Al", "Sb", "Sb", "Al", "Zn", "Zn", "Zn", "Zn", "Y", "Y", "Zn", "Zn", "Y", "Al", "Y", "Y", "Zn", "Y", "Zn", "Zn", "Zn", "Zn", "Zn", "Zn", "Zn", "Zn", "Zn", "Zn", "Zn", "Zn", "Zn", "Zn", "Zn", "Zn", "Zn", "Y", "Y", "Y", "Y", "Y", "Y", "Zn", "Zn", "Zn", "Zn", "Zn", "Zn", "Zn", "Zn", "Zn"], "cartesian_positions_angstrom": [[-6.088, 5.926, -17.4], [-0.249, 8.05, -17.292], [1.223, 3.956, -17.058], [-4.098, 4.262, -16.538], [-2.09, 9.673, -16.517], [-0.796, 5.656, -16.363], [1.552, 6.375, -16.306], [-3.504, 7.177, -16.41], [-1.517, 2.742, -16.251], [-7.362, 7.786, -16.199], [-4.554, 11.277, -16.131], [-5.911, 5.606, -14.908], [-5.557, 8.791, -14.734], [-2.547, 5.15, -14.614], [-0.338, 8.154, -14.373], [-3.157, 9.395, -14.172], [0.498, 0.926, -13.939], [0.713, 4.239, -13.873], [2.246, 6.678, -13.817], [-4.107, 6.89, -13.426], [-2.09, 3.092, -13.024], [-5.023, 10.929, -12.983], [-6.455, 8.212, -12.1], [-6.502, 5.091, -12.072], [-2.057, 8.004, -11.878], [0.611, 6.622, -11.675], [-0.52, 1.524, -10.862], [-3.283, 2.46, -10.038], [-0.192, 4.603, -9.98], [-4.364, 4.848, -9.929], [-4.367, 10.915, -9.882], [2.127, 3.326, -9.707], [-2.101, 9.378, -9.568], [0.039, 6.075, -7.715], [2.186, 7.741, -7.714], [-6.529, 7.756, -7.675], [-4.36, 6.167, -7.628], [-8.723, 6.215, -7.601], [-2.151, 7.663, -7.576], [-2.185, 9.27, -5.463], [-6.555, 9.27, -5.463], [-2.185, 3.09, -5.463], [-4.37, 4.635, -5.463], [-4.37, 10.816, -5.463], [0.0, 4.635, -5.463], [-4.37, 6.18, -3.278], [-4.37, 12.361, -3.278], [0.0, 6.18, -3.278], [-2.185, 7.725, -3.278], [-6.555, 7.725, -3.278], [2.185, 7.725, -3.278], [-2.185, 9.27, -1.092], [-6.555, 9.27, -1.092], [-2.185, 3.09, -1.092], [-4.37, 4.635, -1.092], [-4.37, 10.816, -1.092], [0.0, 4.635, -1.092], [-4.37, 6.18, 1.092], [-8.74, 6.18, 1.092], [0.0, 6.18, 1.092], [-2.185, 7.725, 1.092], [-6.555, 7.725, 1.092], [2.185, 7.725, 1.092], [-2.185, 9.27, 3.278], [-6.555, 9.27, 3.278], [-2.185, 3.09, 3.278], [-4.37, 4.635, 3.278], [-4.37, 10.816, 3.278], [0.0, 4.635, 3.278], [-4.37, 6.18, 5.463], [-8.74, 6.18, 5.463], [0.0, 6.18, 5.463], [-2.185, 7.725, 5.463], [-6.555, 7.725, 5.463], [2.185, 7.725, 5.463], [-4.394, 10.729, 7.569], [-4.334, 4.602, 7.605], [-2.158, 9.284, 7.609], [2.127, 3.073, 7.641], [-2.166, 3.047, 7.686], [-0.016, 4.666, 7.77], [4.215, 6.23, 9.567], [-4.208, 6.081, 9.795], [-6.51, 7.634, 9.776], [-2.16, 7.886, 9.822], [-0.048, 6.251, 10.01], [-2.239, 1.688, 9.988], [-4.35, 8.359, 11.968], [0.145, 2.082, 11.956], [-4.526, 11.351, 12.058], [-3.53, 5.245, 12.223], [-0.738, 5.097, 12.447], [-0.942, 9.368, 12.715], [2.422, 4.071, 13.815], [1.286, 8.262, 13.88], [-4.736, 6.413, 14.122], [3.275, 6.722, 14.409], [-6.894, 7.823, 14.46], [-2.934, 11.069, 14.692], [-1.846, 7.196, 14.761], [0.899, 5.947, 14.806], [-4.563, 8.688, 15.014], [-0.548, 3.39, 15.049], [-3.98, 4.215, 15.096], [2.592, 4.304, 16.873], [1.142, 8.221, 17.048], [-0.66, 0.731, 16.997], [-4.756, 6.336, 17.095], [-1.298, 9.752, 17.089], [-7.193, 7.823, 17.044], [-2.31, 4.823, 17.167], [-0.002, 5.611, 17.155], [-3.613, 9.012, 17.226], [-3.186, 11.456, 17.846], [-1.792, 7.311, 17.908], [-0.403, 3.177, 17.977], [1.86, 6.252, 19.055], [-3.981, 4.203, 19.1], [-5.467, 8.386, 18.999], [1.426, 3.823, 19.764], [-0.024, 7.919, 19.853], [-5.835, 5.888, 19.844], [-5.006, 10.788, 19.728], [-2.119, 2.548, 19.935], [-3.557, 6.717, 19.835], [0.394, 1.109, 19.928], [-1.084, 5.248, 20.038], [-2.494, 9.393, 20.012], [1.835, 6.292, 22.11], [-3.974, 4.188, 22.119], [-5.428, 8.331, 21.951], [-6.487, 5.643, 22.251], [0.762, 3.61, 22.156], [-0.664, 7.694, 22.282], [-4.409, 11.036, 22.145], [-1.501, 2.755, 22.392], [-2.946, 6.907, 22.275], [0.441, 1.234, 22.926], [-1.077, 5.201, 23.042], [-2.513, 9.371, 23.034]]}, "structure_relaxed_in_r2scan": {"lattice_angstrom": [[4.37, 6.18, 0.0], [-8.74, 6.18, 0.0], [-0.146, 4.386, 41.466]], "species": ["Zn", "Zn", "Zn", "Zn", "Zn", "Zn", "Zn", "Y", "Y", "Zn", "Y", "Zn", "Zn", "Zn", "Y", "Zn", "Zn", "Y", "Zn", "Al", "Sb", "Al", "Sb", "Y", "Sb", "Al", "Y", "Al", "Sb", "Sb", "Sb", "Al", "Al", "Al", "Sb", "Sb", "Al", "Al", "Sb", "Al", "Al", "Al", "Sb", "Sb", "Sb", "Al", "Al", "Al", "Sb", "Sb", "Sb", "Al", "Al", "Al", "Sb", "Sb", "Sb", "Al", "Al", "Al", "Sb", "Sb", "Sb", "Al", "Al", "Al", "Sb", "Sb", "Sb", "Al", "Al", "Al", "Sb", "Sb", "Sb", "Sb", "Sb", "Al", "Al", "Al", "Sb", "Al", "Al", "Sb", "Sb", "Al", "Sb", "Y", "Y", "Sb", "Al", "Sb", "Sb", "Al", "Zn", "Zn", "Zn", "Zn", "Y", "Y", "Zn", "Zn", "Y", "Al", "Y", "Y", "Zn", "Y", "Zn", "Zn", "Zn", "Zn", "Zn", "Zn", "Zn", "Zn", "Zn", "Zn", "Zn", "Zn", "Zn", "Zn", "Zn", "Zn", "Zn", "Y", "Y", "Y", "Y", "Y", "Y", "Zn", "Zn", "Zn", "Zn", "Zn", "Zn", "Zn", "Zn", "Zn"], "cartesian_positions_angstrom": [[-6.044, 5.899, -17.444], [-0.195, 8.042, -17.315], [1.288, 3.945, -17.087], [-4.056, 4.279, -16.537], [-2.037, 9.644, -16.509], [-0.712, 5.643, -16.408], [1.611, 6.388, -16.295], [-3.452, 7.151, -16.44], [-1.511, 2.769, -16.257], [-7.476, 7.703, -16.297], [-4.54, 11.215, -16.201], [-5.959, 5.643, -14.956], [-5.624, 8.732, -14.903], [-2.42, 5.202, -14.626], [-0.321, 8.12, -14.404], [-3.175, 9.377, -14.193], [0.559, 0.872, -13.962], [0.748, 4.235, -13.886], [2.31, 6.699, -13.819], [-4.13, 6.857, -13.478], [-2.08, 3.122, -13.042], [-5.012, 10.875, -13.057], [-6.42, 8.24, -12.152], [-6.506, 5.08, -12.119], [-2.062, 7.981, -11.891], [0.594, 6.676, -11.652], [-0.487, 1.467, -10.985], [-3.126, 2.569, -10.104], [-0.191, 4.614, -9.978], [-4.393, 4.852, -9.914], [-4.349, 10.922, -9.87], [2.123, 3.339, -9.756], [-2.113, 9.371, -9.581], [0.036, 6.079, -7.716], [2.167, 7.754, -7.71], [-6.548, 7.779, -7.682], [-4.377, 6.184, -7.629], [-8.738, 6.228, -7.608], [-2.154, 7.669, -7.575], [-2.185, 9.27, -5.463], [-6.555, 9.27, -5.463], [-2.185, 3.09, -5.463], [-4.37, 4.635, -5.463], [-4.37, 10.816, -5.463], [0.0, 4.635, -5.463], [-4.37, 6.18, -3.278], [-4.37, 12.361, -3.278], [0.0, 6.18, -3.278], [-2.185, 7.725, -3.278], [-6.555, 7.725, -3.278], [2.185, 7.725, -3.278], [-2.185, 9.27, -1.092], [-6.555, 9.27, -1.092], [-2.185, 3.09, -1.092], [-4.37, 4.635, -1.092], [-4.37, 10.816, -1.092], [0.0, 4.635, -1.092], [-4.37, 6.18, 1.092], [-8.74, 6.18, 1.092], [0.0, 6.18, 1.092], [-2.185, 7.725, 1.092], [-6.555, 7.725, 1.092], [2.185, 7.725, 1.092], [-2.185, 9.27, 3.278], [-6.555, 9.27, 3.278], [-2.185, 3.09, 3.278], [-4.37, 4.635, 3.278], [-4.37, 10.816, 3.278], [0.0, 4.635, 3.278], [-4.37, 6.18, 5.463], [-8.74, 6.18, 5.463], [0.0, 6.18, 5.463], [-2.185, 7.725, 5.463], [-6.555, 7.725, 5.463], [2.185, 7.725, 5.463], [-4.421, 10.726, 7.552], [-4.35, 4.608, 7.593], [-2.179, 9.294, 7.615], [2.085, 3.084, 7.641], [-2.196, 3.037, 7.689], [-0.066, 4.68, 7.751], [4.168, 6.172, 9.591], [-4.267, 6.103, 9.769], [-6.587, 7.621, 9.739], [-2.226, 7.931, 9.851], [-0.148, 6.233, 10.018], [-2.3, 1.631, 9.959], [-4.526, 8.326, 11.972], [0.071, 2.118, 11.91], [-4.478, 11.315, 12.076], [-3.684, 5.225, 12.178], [-0.924, 5.05, 12.4], [-0.873, 9.253, 12.722], [2.433, 4.114, 13.834], [1.359, 8.267, 13.909], [-4.696, 6.436, 14.118], [3.435, 6.801, 14.372], [-6.884, 7.805, 14.334], [-2.871, 11.042, 14.723], [-1.797, 7.157, 14.81], [1.1, 6.015, 14.996], [-4.614, 8.677, 15.065], [-0.453, 3.457, 15.042], [-3.958, 4.246, 15.1], [2.691, 4.309, 16.933], [1.188, 8.282, 17.101], [-0.618, 0.757, 16.965], [-4.684, 6.346, 17.136], [-1.247, 9.804, 17.126], [-7.139, 7.838, 16.962], [-2.222, 4.844, 17.135], [0.083, 5.638, 17.258], [-3.527, 8.998, 17.214], [-3.15, 11.474, 17.861], [-1.742, 7.317, 17.961], [-0.374, 3.186, 17.978], [1.93, 6.284, 19.079], [-3.912, 4.226, 19.12], [-5.41, 8.404, 19.031], [1.458, 3.835, 19.779], [0.017, 7.904, 19.895], [-5.779, 5.889, 19.872], [-4.977, 10.813, 19.803], [-2.081, 2.557, 19.977], [-3.506, 6.749, 19.897], [0.454, 1.117, 19.941], [-1.06, 5.244, 20.137], [-2.451, 9.421, 20.044], [1.895, 6.295, 22.115], [-3.931, 4.177, 22.154], [-5.394, 8.327, 21.992], [-6.456, 5.658, 22.282], [0.788, 3.618, 22.179], [-0.65, 7.691, 22.339], [-4.353, 11.003, 22.227], [-1.449, 2.756, 22.422], [-2.924, 6.884, 22.37], [0.478, 1.23, 23.003], [-0.994, 5.217, 23.167], [-2.465, 9.368, 23.084]]}}], "notes_on_the_results": {"notes": ["the chemical potentials given are in the middle of the range that the two crystals allow; the search could add or remove atoms at those, as if from a reservoir, and the interface energy includes what that gained; had the two crystals been their only source, with pure elements left over, the same cells would give about 0.7 J/m², or less if those elements reacted in turn", "in 1 of its 2 cells the two crystals have mixed, so the interface isn't abrupt: the barrier there is that of the mixed layer found, and not of the contact's own crystal and face, and the interface energy includes the heat of that reaction, as far as this thin cell and short search let it go"]}, "run_times": ["structure search with the learned potential PET-MAD, 2 runs (104 to 140 atoms): 697 to 1,148 s each on 16 vCPUs (AMD EPYC).", "r²SCAN relaxation in our DFT code, 2 runs (104 to 140 atoms): 68 to 288 s each on 16 vCPUs (AMD EPYC).", "r²SCAN single point in our DFT code (104 atoms): 407 s on 16 vCPUs (Intel Xeon).", "r²SCAN single point in our DFT code (140 atoms): 162 s on 60 vCPUs (AMD EPYC)."]}